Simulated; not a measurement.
{"formula": "CsCdTiCl6", "space_group": "C2", "property": "relaxed structure and formation energy", "method": {"name": "r²SCAN+U+rVV10 (U = 1.4 eV on Ti)", "program": "dft", "known_error": "On oxides and halides with a U in our tests, it missed measured formation enthalpies by 0.03 eV per atom and volumes by 2% on average. Its competing phases and elements may have used any of our builds. Put on one zero, their energies agreed within 0.13 meV per atom in nine of ten, but about one magnetic run in fifty ended in another state."}, "notes": ["A learned potential took the relaxation's first steps, and DFT finished it. No distortion of lower symmetry was looked for, except any that an order of spins or orbitals brings, so the crystal may be unstable against one.", "The hull is built from a list of measured and predicted phases of these elements, in the same method. Most of those were relaxed by a learned potential and then loosely by DFT, which in a few left the potential's cell as it was.", "The energies of the metals with a U, and of O₂, F₂ and Cl₂, each have a shift that is fitted to measured formation enthalpies.", "A label such as Cl1 counts that element's sites, in the structure's order.", "The formation energy is relative to bcc Cs, hcp Cd, Ti's fitted energy and Cl₂'s fitted energy.", "Our list of phases has no other structure of this formula, so none was compared.", "Its gap is called direct or indirect in the zone of the magnetic cell, which is twice as large as the crystal's primitive cell and folds its bands.", "In our tests on five chlorides and bromides, the gap in r²SCAN with a U was up to 1.5 eV too narrow.", "r²SCAN+U+rVV10 can choose the wrong magnetic order, or give one to a crystal that really has none.", "A U can give moments to a compound with one d electron that really has none, as it does the metal SrVO₃, and VO₂, whose ions really pair.", "With a U, an order of the d orbitals can distort a crystal far more than it really does."], "caution": "Some of these results are doubtful; see the notes after them.", "values": {"formation_energy_eV_per_atom": -1.814, "energy_above_hull_meV_per_atom": 47, "band_gap_eV": 1.87, "gap_is_direct": true, "least_direct_gap_eV": 1.87, "density_g_per_cm3": 2.91, "volume_Å3_per_atom": 32.08, "magnetic_order": "antiferromagnetic", "kind_of_order_is_decided_in_this_method": false, "net_moment_μB_per_formula_unit": 0.0, "dimensions_of_bonding": 3, "is_polar": true, "nearest_neighbours_Å": {"Ti–Cl": 2.43, "Cd–Cl": 2.6, "Cs–Cl": 3.42}, "neighbours": {"Cs": "6 Cl (2 at 3.42 and 4 at 3.43 Å) [CsCl₆ octahedron, angles 76 to 106°]", "Cd": "6 Cl (2 at 2.60, 2 at 2.63 and 2 at 2.64 Å) [CdCl₆ octahedron, angles 78 to 100°]", "Ti": "6 Cl (2 at 2.43, 2 at 2.44 and 2 at 2.46 Å) [TiCl₆ octahedron, angles 85 to 96°]", "Cl1": "1 Ti at 2.44 Å, 1 Cd at 2.64 Å (Ti–Cl–Cd 99°) and 1 Cs at 3.42 Å", "Cl2": "1 Ti at 2.43 Å, 1 Cd at 2.63 Å (Ti–Cl–Cd 97°) and 1 Cs at 3.43 Å", "Cl3": "1 Ti at 2.46 Å, 1 Cd at 2.60 Å (Ti–Cl–Cd 97°) and 1 Cs at 3.43 Å"}, "shortest_distances_of_other_pairs_Å": {"Cd–Ti": 3.8}, "lowest_mixture_of_other_formulas": [{"formula": "Cs3Ti2Cl9", "space_group": "Cmc2_1", "share_of_atoms": 0.389, "formation_energy_eV_per_atom": -2.166, "structure_is_from": "the Materials Project"}, {"formula": "CdCl2", "space_group": "R-3m", "share_of_atoms": 0.333, "formation_energy_eV_per_atom": -1.354, "structure_is_from": "the Materials Project"}, {"formula": "CsTi2Cl7", "space_group": "P2/c", "share_of_atoms": 0.278, "formation_energy_eV_per_atom": -2.041, "structure_is_from": "the Materials Project"}], "energy_above_that_mixture_meV_per_atom": 47}, "structure": {"cell": {"a": 6.637, "b": 11.388, "c": 7.641, "beta": 90.55}, "sites": [["Cs", "2a", 0, 0, 0], ["Cd", "2b", 0, 0.3288, 0.5], ["Ti", "2b", 0, 0.6671, 0.5], ["Cl", "4c", 0.1323, 0.5092, 0.684], ["Cl", "4c", 0.1704, 0.81, 0.6857], ["Cl", "4c", 0.2052, 0.1819, 0.6922]], "relaxed_in": "r²SCAN+U+rVV10 (U = 1.4 eV on Ti)", "before_relaxation": {"source": "a calculated one from the Alexandria database", "space_group": "P312", "cell": {"a": 6.767, "c": 7.659}, "sites": [["Cs", "1a", 0, 0, 0], ["Cd", "1d", "1/3", "2/3", 0.5], ["Ti", "1f", "2/3", "1/3", 0.5], ["Cl", "6l", 0.3928, 0.0254, 0.3129]]}}, "notes_on_the_results": {"notes": ["The lowest orders that were compared lie within 1 meV per magnetic atom of each other, so in this method the crystal would order only below about 10 K, if at all, unless other pairs of spins couple more strongly.", "The crystal's relaxation began in space group P312 with 9 atoms in the primitive cell, and didn't keep that symmetry.", "Through its 6 Cl, Cd shares edges with 3 Ti. Through its 6 Cl, Ti shares edges with 3 Cd. That count leaves out Cs.", "The magnetic order is undecided, since the lowest states are too close to rank with confidence.", "The gap depends on the order: in r²SCAN+U+rVV10 and on the same k-points, another state, with a net moment of 1.0 μB per formula unit, has a gap that is 0.12 eV narrower.", "Occupations of the d shells' natural orbitals, out of 1 for each spin, with U = 1.4 eV on Ti: Ti, majority 0.99, 0.26, 0.23, 0.10 × 2 and minority 0.23, 0.22, 0.09 × 2, 0.06.", "The electrons with a U may settle in several states, and this is the lowest that a search found in this cell. The orbitals with a U have less symmetry than the starting structure, and the atoms were free to follow."]}, "run_times": {"relaxation_and_ground_state": ["The learned potential PET-MAD, first guess at the structure, which DFT may not use (9 atoms): 16 s on 4 vCPUs (AMD EPYC).", "r²SCAN+U+rVV10 single point, 14 runs: from 9 s (9 atoms, 48 k-points, spin-polarised) to 48 s (9 atoms, 36 k-points, spin-polarised) on 4 vCPUs, summing to 5.5 min.", "r²SCAN+U+rVV10 single point, 4 runs (18 atoms, 12 k-points, spin-polarised, light settings): 6 to 8 s each on 16 vCPUs (AMD EPYC), summing to 27 s.", "r²SCAN+U+rVV10 search for the lowest filling of the orbitals, 3 runs (spin-polarised, light settings): from 67 s (18 atoms, 8 k-points) to 4.8 min (9 atoms, 12 k-points) on 4 vCPUs, summing to 7.4 min.", "r²SCAN+U+rVV10 relaxation, 6 runs (spin-polarised): from 12 s (9 atoms, 32 k-points, 5 steps) to 43 s (9 atoms, 36 k-points, 14 steps) on 16 vCPUs, summing to 2.6 min.", "r²SCAN+U+rVV10 single point with band energies, 2 runs (18 atoms, 72 k-points, spin-polarised): 32 s (bands at 53 k-points) and 61 s (bands at 36 k-points) on 16 vCPUs.", "Together these used 2.1 vCPU-hours."]}}